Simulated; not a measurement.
{"formula": "Sr7Cu44As23", "space_group": "Fm-3m", "property": "plasma frequency and Fermi velocity", "method": {"name": "r²SCAN", "program": "The DFT code and BoltzTraP2 26.3.1", "known_error": "In our tests on 28 metals, its plasma frequencies missed the measured ones by 13% in the median and were mostly too high, most of all in the magnets Fe and FeSn, at 1.7 and 2.6 times the measured."}, "notes": ["BoltzTraP2 interpolated the bands from 969 irreducible k-points. The sums over the Fermi surface are at 300 K, without spin–orbit coupling. The plasma frequency is Drude's, unscreened. All electrons are taken to have one mean free path λ, which isn't calculated. Correlations that make electrons heavier are left out."], "structure": {"cell": {"a": 16.662}, "sites": [["Sr", "4a", 0, 0, 0], ["Sr", "24e", 0.245, 0, 0], ["Cu", "32f", 0.4109, 0.4109, 0.4109], ["Cu", "48h", 0, 0.1819, 0.1819], ["Cu", "96k", 0.1373, 0.1373, 0.2546], ["As", "4b", 0.5, 0.5, 0.5], ["As", "8c", 0.25, 0.25, 0.25], ["As", "32f", 0.1113, 0.1113, 0.1113], ["As", "48i", 0.5, 0.1724, 0.1724]], "relaxed_in": "r²SCAN", "starting_structure": "a measured one from the Crystallography Open Database"}, "values": {"plasma_frequency_eV": 1.58, "rms_fermi_velocity_1e5_m_per_s": 2.04, "resistivity_times_mean_free_path_1e-16_ohm_m2": 44.8}, "ground_state": {"method": "r²SCAN", "program": "dft", "energy_above_hull_meV_per_atom": 7, "magnetic_order": "none"}, "notes_on_the_results": {"notes": ["On their own k-mesh, these sums have 0.36 states per eV and atom at the Fermi level."]}, "run_times": {"this_property": ["r²SCAN single point with band energies, 26 runs (74 atoms, 4×4×4 k-mesh): from 52 s (bands at 8 k-points) to 13 min (bands at 160 k-points) on 16 vCPUs, summing to 2.5 h.", "BoltzTraP2, band interpolation and Boltzmann transport, 7 runs (74 atoms, 14 bands): from 2 s (8 irreducible k-points) to 26 s (969 irreducible k-points) on 4 vCPUs, summing to 49 s.", "Together these used 40 vCPU-hours."]}}